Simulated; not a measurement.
{"formula": "Ti2NiCu", "space_group": "Pmm2", "property": "plasma frequency and Fermi velocity", "method": {"name": "r²SCAN", "program": "The DFT code and BoltzTraP2 26.3.1", "known_error": "In our tests on 28 metals, its plasma frequencies missed the measured ones by 13% in the median and were mostly too high, most of all in the magnets Fe and FeSn, at 1.7 and 2.6 times the measured."}, "notes": ["BoltzTraP2 interpolated the bands from 2123 irreducible k-points. The sums over the Fermi surface are at 300 K, without spin–orbit coupling. The plasma frequency is Drude's, unscreened. All electrons are taken to have one mean free path λ, which isn't calculated. Correlations that make electrons heavier are left out.", "These are the figures of the magnetic order that is given, and can change much with that order."], "caution": "The crystal's structure or ground state is in some doubt; see the notes after the results.", "values": {"plasma_frequency_eV": 3.09, "rms_fermi_velocity_1e5_m_per_s": 3.12, "resistivity_times_mean_free_path_1e-16_ohm_m2": 17.0, "lowest_plasma_frequency_eV": 1.79, "highest_plasma_frequency_eV": 4.7, "resistivity_times_mean_free_path_along_best_axis_1e-16_ohm_m2": 7.59, "resistivity_times_mean_free_path_along_worst_axis_1e-16_ohm_m2": 49.3}, "structure": {"cell": {"a": 2.738, "b": 4.306, "c": 4.636}, "sites": [["Ti", "1a", 0, 0, 0], ["Ti", "1b", 0, 0.5, 0.4221], ["Ni", "1c", 0.5, 0, 0.5337], ["Cu", "1d", 0.5, 0.5, 0.8889]], "relaxed_in": "r²SCAN", "starting_structure": "a calculated one from the Materials Project"}, "ground_state": {"method": "r²SCAN", "program": "dft", "energy_above_hull_meV_per_atom": 50, "magnetic_order": "antiferromagnetic", "kind_of_order_is_decided_in_this_method": false}, "notes_on_the_results": {"notes": ["The plasma frequency is 4.70 eV along a, 1.84 along b and 1.79 along c, with a root mean square of 3.09. On their own k-mesh, these sums have 0.51 states per eV and atom at the Fermi level.", "The resistivity times λ is 7.59 × 10⁻¹⁶ Ω m² along a, 41.6 along b and 49.3 along c, with a harmonic mean of 17.0.", "The remaining notes are on the crystal's structure and ground state.", "Learned potentials relaxed some other structures of this formula and put them higher, and DFT didn't calculate them, so one may still be lower.", "The magnetic order is undecided, since the lowest states are too close to rank with confidence. DFT often gives a metal weak moments that the real one lacks, so this one's may not be real."]}, "run_times": {"this_property": ["r²SCAN single point with band energies, 11 runs (8 atoms, 1,870 k-points, spin-polarised): from 27 s (bands at 384 k-points) to 56 s (bands at 531 k-points) on 16 vCPUs (AMD EPYC), summing to 7.5 min.", "BoltzTraP2, band interpolation and Boltzmann transport, 4 runs (8 atoms, 18 bands): from 5 s (138 irreducible k-points) to 36 s (2,123 irreducible k-points) on 4 vCPUs (AMD EPYC), summing to 53 s.", "Together these used 2.1 vCPU-hours."]}}